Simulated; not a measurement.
{"formula": "SrCu4As3", "space_group": "P4/mmm", "property": "optical response and colour of a metal", "method": {"name": "r²SCAN", "program": "dft", "known_error": "In our tests on 21 metals, its reflectance near 633 nm missed the measured one by 4 percentage points in the median, but by 19 to 28 in copper, TiN and AuAl₂, and in an earlier test by 38 in VN."}, "notes": ["The spectrum is that of independent particles, without local fields or spin–orbit coupling. The free electrons' damping isn't calculated, but taken as 0.1 eV. The transitions between bands are smeared by 0.1 eV, and their lifetimes, which would smooth peaks and dips, are left out.", "A reflectance is a flat surface's at normal incidence, and the colour is that of its mirror reflection in daylight. They and ε are means over polarisations. The film is free-standing and has that mean ε, and the sunlight is AM1.5G. The sphere is far smaller than the wavelength, and a value for a range is a mean over photon energy.", "r²SCAN puts the filled d bands of Cu too high, so any transitions from them begin too low, in a true metal by some tenths of an eV.", "The lowest plasmon is taken as the first energy at which ε₁ rises through zero with an ε₂ under 2, or under 5 if that zero is sharp. The strongest peak of energy loss can lie far higher. Over 8 eV ε₁ often grazes zero, so the plasmon can be many eV wide, and another zero could have counted. Its energy hasn't been tested against measurement."], "values": {"unscreened_plasma_energy_of_free_electrons_eV": 3.84, "polarisation_of_plasmon_and_onset": "none, as they are those of the mean ε", "lowest_plasmon_eV": 15.11, "interband_onset_eV": null, "reflectance_percent": {"450 nm": 43, "550 nm": 44, "633 nm": 37, "650 nm": 36}, "permittivity_at_633_nm": {"ε1": 7.2, "ε2": 11}, "interband_ε2": {"0.5 eV": 26, "0.75 eV": 16, "1 eV": 18, "1.25 eV": 15, "1.5 eV": 9.8, "2 eV": 11, "3 eV": 11, "5 eV": 8.0}, "colour_CIELAB": {"L*": 71, "a*": -6, "b*": -1, "C*": 6}, "sunlight_absorbed_by_an_opaque_piece_percent": 53, "daylight_through_a_10_nm_film_percent": 31, "width_of_hyperbolic_range_eV": 0.0, "absorption_of_a_small_sphere_in_water_um2_per_um3": {"400 to 700 nm": 14, "700 to 1350 nm": 9.6}, "mean_interband_ε2_from_800_to_2500_nm": 16}, "structure": {"cell": {"a": 4.207, "c": 7.82}, "sites": [["Sr", "1a", 0, 0, 0], ["Cu", "4i", 0, 0.5, 0.3295], ["As", "1b", 0, 0, 0.5], ["As", "2h", 0.5, 0.5, 0.166]], "relaxed_in": "r²SCAN", "starting_structure": "a calculated one from the Alexandria database"}, "ground_state": {"method": "r²SCAN", "program": "dft", "energy_above_hull_meV_per_atom": 14, "magnetic_order": "none"}, "notes_on_the_results": {"notes": ["The free electrons' plasma energy is 3.84 eV (3.8 across c and 3.9 along c). The mean ε₁ first rises through zero at 1.43 eV, but with an ε₂ of 11 that is too damped to count as a plasmon. The lowest zero that is sharp, or has little loss, is the plasmon at 15.11 eV.", "Up to 8 eV, the mean ε₂ of the transitions between bands has a local peak of 16 at 2.3 eV. It is already over 1 at 0.3 eV, the lowest energy that is looked at, so no onset is given. A clear window, in which it stays under 1 just above the plasmon, is looked for only where the plasmon lies under 5 eV.", "At 633 nm, by axis, ε is 7.5 + 7.2i across c and 6.6 + 19i along c. Depending on the polarisation, it reflects 31% across c and 48% along c, a contrast of 17 points.", "Between 0.5 and 5 eV, a small sphere of it in water absorbs with its most prominent peak at 1.44 eV, where its cross-section for each volume is 14 μm² per μm³ and ε is −0.64 + 8.0i for the polarisation that absorbs most. By 5 eV that cross-section has risen further, to 56. The sphere's plasmon needs ε₁ near −3.5 and a small ε₂.", "From 2.31 eV to 3.43 eV, ε₁ is negative for one polarisation and positive for another, and that is the widest of several such stretches. But to count as hyperbolic it has to be larger in size than ε₂ in both, and no such range is 0.05 eV wide. Within that stretch it comes nearest at 2.68 eV, where ε is 6.8 + 11i across c and −5.5 + 12i along c."]}, "run_times": {"this_property": ["r²SCAN single point with independent-particle optics (8 atoms, 400 k-points, 47 empty bands, k·p interpolation between the k-points): 25 min on 4 vCPUs (AMD EPYC)."]}}